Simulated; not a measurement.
{"formula": "Ba4CuInS6", "space_group": "P2_1/c", "property": "electric field gradients and quadrupole couplings", "method": {"name": "r²SCAN+rVV10", "program": "dft", "known_error": "In our tests on 74 crystals, 83 quadrupole couplings of various elements lay typically 10% from the measured ones, and within 25% four times in five, though small ones can be far off."}, "notes": ["The gradients are for atoms at rest. Vzz is the tensor's principal value of largest size. A coupling is the size of eQVzz/h, for the isotope's tabulated quadrupole moment Q (Stone, IAEA, INDC(NDS)-0833, 2021). A site's number counts its element's sites in the structure's order.", "Spin–orbit coupling is left out, which can move the gradients at and beside In. In our tests it moved some heavy elements' by next to nothing, and Bi's in Bi₂Se₃ by over half.", "The remaining notes are on the crystal's structure and ground state.", "r²SCAN+rVV10 puts Cu's and Ag's filled d levels too high, so such a compound's gap is typically 0.6 to 1.1 eV too narrow, and can close."], "caution": "Some of these results are doubtful; see the notes after them.", "structure": {"cell": {"a": 8.782, "b": 8.787, "c": 17.661, "beta": 105.22}, "sites": [["Ba", "4e", 0.0921, 0.2486, 0.4562], ["Ba", "4e", 0.2146, 0.0835, 0.711], ["Ba", "4e", 0.2597, 0.5663, 0.7834], ["Ba", "4e", 0.3914, 0.74, 0.0402], ["Cu", "4e", 0.1102, 0.6593, 0.3596], ["In", "4e", 0.4481, 0.1228, 0.1324], ["S", "4e", 0.005, 0.1864, 0.2725], ["S", "4e", 0.0921, 0.6246, 0.9287], ["S", "4e", 0.1889, -0.0012, 0.0986], ["S", "4e", 0.3227, 0.4975, 0.3999], ["S", "4e", 0.4099, 0.1236, 0.5708], ["S", "4e", 0.4812, 0.6872, 0.2263]], "relaxed_in": "r²SCAN+rVV10", "starting_structure": "a guess, made by putting other elements into another crystal's structure, and relaxing or resizing it with learned potentials"}, "values": {"sites": {"Ba1": {"Vzz_1e21_V_per_m2": -5.81, "asymmetry": 0.84, "isotope": "137Ba", "quadrupole_coupling_size_MHz": 33.2, "highest_NQR_line_MHz": 18.4}, "Ba2": {"Vzz_1e21_V_per_m2": -5.57, "asymmetry": 0.08, "isotope": "137Ba", "quadrupole_coupling_size_MHz": 31.8, "highest_NQR_line_MHz": 15.9}, "Ba3": {"Vzz_1e21_V_per_m2": -5.07, "asymmetry": 0.32, "isotope": "137Ba", "quadrupole_coupling_size_MHz": 28.9, "highest_NQR_line_MHz": 14.7}, "Ba4": {"Vzz_1e21_V_per_m2": -5.15, "asymmetry": 0.64, "isotope": "137Ba", "quadrupole_coupling_size_MHz": 29.4, "highest_NQR_line_MHz": 15.7}, "Cu": {"Vzz_1e21_V_per_m2": 10.6, "asymmetry": 0.33, "Vzz_axis": "at 79° to its shortest bond (to S)", "isotope": "63Cu", "quadrupole_coupling_size_MHz": 56.6, "highest_NQR_line_MHz": 28.8}, "In": {"Vzz_1e21_V_per_m2": -2.69, "asymmetry": 0.37, "isotope": "115In", "quadrupole_coupling_size_MHz": 50.3, "highest_NQR_line_MHz": 8.28}, "S1": {"Vzz_1e21_V_per_m2": 4.74, "asymmetry": 0.44, "isotope": "33S", "quadrupole_coupling_size_MHz": 7.96, "highest_NQR_line_MHz": 4.11}, "S2": {"Vzz_1e21_V_per_m2": 4.85, "asymmetry": 0.4, "isotope": "33S", "quadrupole_coupling_size_MHz": 8.14, "highest_NQR_line_MHz": 4.18}, "S3": {"Vzz_1e21_V_per_m2": 11.1, "asymmetry": 0.19, "isotope": "33S", "quadrupole_coupling_size_MHz": 18.6, "highest_NQR_line_MHz": 9.36}, "S4": {"Vzz_1e21_V_per_m2": 9.38, "asymmetry": 0.74, "isotope": "33S", "quadrupole_coupling_size_MHz": 15.7, "highest_NQR_line_MHz": 8.55}, "S5": {"Vzz_1e21_V_per_m2": 8.74, "asymmetry": 0.03, "isotope": "33S", "quadrupole_coupling_size_MHz": 14.7, "highest_NQR_line_MHz": 7.33}, "S6": {"Vzz_1e21_V_per_m2": 9.06, "asymmetry": 0.15, "isotope": "33S", "quadrupole_coupling_size_MHz": 15.2, "highest_NQR_line_MHz": 7.63}}}, "ground_state": {"method": "r²SCAN+rVV10", "program": "dft", "energy_above_hull_meV_per_atom": 0, "magnetic_order": "none"}, "notes_on_the_results": {"notes": ["By Löwdin's projections, Cu's d orbitals hold 9.79 electrons, and dxy + dx²−y² − (dxz + dyz)/2 − dz² is −0.02, with z along the axis of Vzz. These counts move charge from anions to cations, so they compare only between sites with like neighbours, and to about 0.03 electron. A positive imbalance makes Vzz more positive, but uneven p orbitals, which aren't counted, often outweigh it.", "Where the asymmetry is near 1, Vzz's sign and axis say little."]}, "run_times": {"this_property": ["r²SCAN+rVV10 single point with electric field gradients (48 atoms, 36 k-points): 47 s on 16 vCPUs (AMD EPYC).", "r²SCAN+rVV10 single point (48 atoms, 36 k-points): 81 s on 16 vCPUs (AMD EPYC).", "Together these used 34 vCPU-minutes."]}}